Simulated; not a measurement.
{"formula": "Sc2TiAuO", "space_group": "P4/mmm", "property": "electric field gradients and quadrupole couplings", "method": {"name": "r²SCAN", "program": "dft", "known_error": "These runs use the DFT code's usual PAW data, as the ground state did."}, "notes": ["The gradients are for atoms at rest. Vzz is the tensor's principal value of largest size. A coupling is the size of eQVzz/h, for the isotope's tabulated quadrupole moment Q (Stone, IAEA, INDC(NDS)-0833, 2021).", "Spin–orbit coupling is left out, which can move the gradients at and beside Au. In our tests it moved some heavy elements' by next to nothing, and Bi's in Bi₂Se₃ by over half.", "The gradients are those of the magnetic state, whose order, uneven filling of the orbitals or slight distortion can give a site a gradient or an asymmetry that the structure's symmetry forbids. Where it makes a site's atoms differ, the largest is given. An NQR line leaves out the hyperfine field of that order, which would split it."], "caution": "Some of these results are doubtful; see the notes after them.", "values": {"sites": {"Sc": {"Vzz_1e21_V_per_m2": 1.18, "asymmetry": 0.42, "isotope": "45Sc", "quadrupole_coupling_size_MHz": 6.25, "highest_NQR_line_MHz": 1.32}, "Ti": {"Vzz_1e21_V_per_m2": -3.67, "asymmetry": 0.0, "isotope": "49Ti", "quadrupole_coupling_size_MHz": 21.9, "highest_NQR_line_MHz": 4.7}, "Au": {"Vzz_1e21_V_per_m2": 6.04, "asymmetry": 0.0, "Vzz_axis": "along c", "isotope": "197Au", "quadrupole_coupling_size_MHz": 79.9, "highest_NQR_line_MHz": 40.0}, "O": {"Vzz_1e21_V_per_m2": 0.8, "asymmetry": 0.0, "isotope": "17O", "quadrupole_coupling_size_MHz": 0.494, "highest_NQR_line_MHz": 0.148}}}, "structure": {"cell": {"a": 4.331, "c": 4.167}, "sites": [["Sc", "2e", 0, 0.5, 0.5], ["Ti", "1a", 0, 0, 0], ["Au", "1c", 0.5, 0.5, 0], ["O", "1b", 0, 0, 0.5]], "relaxed_in": "r²SCAN", "starting_structure": "a calculated one from the Alexandria database"}, "ground_state": {"method": "r²SCAN", "program": "dft", "energy_above_hull_meV_per_atom": 63, "magnetic_order": "antiferromagnetic"}, "notes_on_the_results": {"notes": ["By Löwdin's projections in the DFT code, Au's d orbitals hold 9.53 electrons, and dxy + dx²−y² − (dxz + dyz)/2 − dz² is +0.01, with z along the axis of Vzz. These counts move charge from anions to cations, so they compare only between sites with like neighbours, and to about 0.03 electron. A positive imbalance makes Vzz more positive, but uneven p orbitals, which aren't counted, often outweigh it.", "The gradient at Au is less sure than the known error says. Those of linear gold(I) were 11 to 38% too small, and those of square-planar gold(III) up to 1.9 mm/s off, most of all where the measured one is near zero.", "At Sc, Ti and O, a coarser mesh of k-points may change the gradient by up to a quarter, or by 0.04 × 10²¹ V/m² where it is small.", "The remaining notes are on the crystal's structure and ground state.", "Only some starts reach its moments, and DFT often gives such a metal moments that the real one lacks, so this one's may not be real."]}, "run_times": {"this_property": ["r²SCAN single point with electric field gradients (10 atoms, 14×14×14 k-mesh, spin-polarised): 63 s on 16 vCPUs (Intel Xeon).", "r²SCAN single point with electric field gradients on a coarser k-mesh as a check (10 atoms, 11×11×11 k-mesh, spin-polarised): 3.2 min on 4 vCPUs (Intel Xeon).", "r²SCAN single point (10 atoms, 8×8×8 k-mesh, spin-polarised): 1.8 min on 4 vCPUs (Intel Xeon).", "Together these used 37 vCPU-minutes."]}}